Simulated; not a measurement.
{"formula": "Ta2AlB", "space_group": "P6_3/mmc", "property": "relaxed structure and formation energy", "method": {"name": "r²SCAN", "program": "dft", "known_error": "On alloys and other crystals with few anions or none in our tests, it missed measured formation enthalpies by 0.05 eV per atom and volumes by 1.5% on average. Its competing phases and elements may have used any of our builds. Put on one zero, their energies agreed within 0.13 meV per atom in nine of ten, but about one magnetic run in fifty ended in another state."}, "notes": ["A learned potential took the relaxation's first steps, and DFT finished it. No distortion of lower symmetry was looked for, except any that an order of spins or orbitals brings, so the crystal may be unstable against one.", "The values with spin–orbit coupling rest on a further run, with no atom moved. All the others leave it out.", "The hull is built from a list of measured and predicted phases of these elements, in the same method. Most of those were relaxed by a learned potential and then loosely by DFT, which in a few left the potential's cell as it was.", "In our tests the cohesive energies of 22 transition metals missed by 0.4 eV per atom on average, and a compound carries its elements' errors in proportion.", "The states at the Fermi level are averaged over about 0.1 eV.", "The formation energy is relative to bcc Ta, fcc Al and α-rhombohedral B.", "Our list of phases has no other structure of this formula, so none was compared."], "values": {"formation_energy_eV_per_atom": -0.517, "energy_above_hull_meV_per_atom": 90, "cohesive_energy_eV_per_atom": 6.94, "band_gap_eV": 0.0, "states_at_fermi_level_per_eV_per_atom": 0.24, "unenhanced_sommerfeld_coefficient_mJ_per_K2_per_mol_of_atoms": 0.57, "density_g_per_cm3": 11.05, "volume_Å3_per_atom": 15.02, "magnetic_order": "none", "formation_energy_with_spin_orbit_eV_per_atom": -0.523, "band_gap_with_spin_orbit_eV": 0.0, "states_at_fermi_level_with_spin_orbit_per_eV_per_atom": 0.24, "dimensions_of_bonding": 3, "is_polar": false, "nearest_neighbours_Å": {"Ta–B": 2.22, "Ta–Al": 2.86}, "neighbours": {"Ta": "3 B at 2.22 Å, 3 Al at 2.86 Å and 9 Ta (3 at 3.12 and 6 at 3.16 Å)", "Al": "6 Ta at 2.86 Å and 6 Al at 3.16 Å [anticuboctahedron]", "B": "6 Ta at 2.22 Å [BTa₆ octahedron]"}, "lowest_mixture_of_other_formulas": [{"formula": "TaB", "space_group": "Cmcm", "share_of_atoms": 0.5, "formation_energy_eV_per_atom": -0.884, "structure_is_from": "the Materials Project"}, {"formula": "Ta2Al", "space_group": "P4_2/mnm", "share_of_atoms": 0.3, "formation_energy_eV_per_atom": -0.302, "structure_is_from": "the Materials Project"}, {"formula": "TaAl3", "space_group": "I4/mmm", "share_of_atoms": 0.2, "formation_energy_eV_per_atom": -0.369, "structure_is_from": "the Materials Project"}], "energy_above_that_mixture_meV_per_atom": 90}, "structure": {"cell": {"a": 3.161, "c": 13.885}, "sites": [["Ta", "4f", "1/3", "2/3", 0.591], ["Al", "2c", "1/3", "2/3", 0.25], ["B", "2a", 0, 0, 0]], "relaxed_in": "r²SCAN", "before_relaxation": {"source": "a calculated one from the Open Quantum Materials Database", "space_group": "P6_3/mmc", "cell": {"a": 3.177, "c": 13.918}, "sites": [["Ta", "4f", "1/3", "2/3", 0.5913], ["Al", "2c", "1/3", "2/3", 0.25], ["B", "2a", 0, 0, 0]]}}, "notes_on_the_results": {"notes": ["No lower state came from starting with parallel spins.", "Its electrons could fill whole bands, but these overlap the next by at least 1.60 eV."]}, "run_times": {"relaxation_and_ground_state": ["The learned potential PET-MAD, first guess at the structure, which DFT may not use (8 atoms): 10 s on 4 vCPUs (AMD EPYC).", "r²SCAN single point, 5 runs (8 atoms): from 4 s (363 k-points, light settings) to 14 s (1,024 k-points) on 4 vCPUs, summing to 48 s.", "r²SCAN relaxation (8 atoms, 432 k-points, 5 steps): 8 s on 4 vCPUs (AMD EPYC).", "r²SCAN relaxation (8 atoms, 1,024 k-points, 5 steps): 9 s on 16 vCPUs (AMD EPYC).", "r²SCAN single point with band energies (8 atoms, 441 k-points, bands at 164 k-points): 17 s on 4 vCPUs (Intel Xeon).", "r²SCAN single point with density of states (8 atoms, 243 k-points, 1,944-point k-mesh for the density of states): 13 s on 4 vCPUs (AMD EPYC).", "r²SCAN+SOC single point with density of states (8 atoms, 243 k-points, 1,944-point k-mesh for the density of states): 12 s on 16 vCPUs (AMD EPYC).", "Together these used 12 vCPU-minutes."]}}